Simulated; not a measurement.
{"formula": "C14H10O4S2", "space_group": "C2/c", "property": "orbital make-up of the electronic states", "method": {"name": "r²SCAN+rVV10, with Löwdin's projections of the states", "program": "our DFT code", "known_error": "In our tests on 61 crystals, our DFT code and VASP agreed within 0.05 eV on a centre and 1 point on a share nine times in ten, but another choice of orbitals often changes a share by 10 to 60% of itself, and typically moves a centre by 0.1 eV, or by 0.3 for an early metal's d and 0.7 for a metal's p."}, "notes": ["Our DFT code projects the states on free atoms' orbitals, made orthogonal by Löwdin's method, and our own script averages over energy, so counts and shares are approximate.", "A shell's centre is the mean energy of the middle 80% of its filled states, over all its element's atoms, and its marks are the means around their 10% and 90% points. Its count includes its share of the bonds, so a formally empty shell has one too.", "Energies are from the valence-band top, and states are counted down to −12 eV. A shell may have gaps between its marks, so its centre is a mean and needn't be a level. Weight in a distant band can pull a mark far out, and the centre too.", "The shares of the highest filled and the lowest empty state are means over any states that are degenerate with them. Those within 0.3 eV can differ, since a flatter band nearby can outweigh that state.", "The rest of the states lies in shells that aren't named, such as most elements' outer s, or in no orbital, as between the atoms.", "The remaining notes are on the crystal's structure and ground state.", "In a crystal of molecules, the gap in r²SCAN+rVV10 was typically 35 to 45% narrower than by G₀W₀ in our tests."], "caution": "Some of these results are doubtful; see the notes after them.", "structure": {"cell": {"a": 14.682, "b": 4.894, "c": 17.219, "beta": 92.46}, "sites": [["C", "8f", 0.0625, 0.2054, 0.0499], ["C", "8f", 0.0692, 0.1612, 0.6481], ["C", "8f", 0.1136, -0.0131, 0.0918], ["C", "8f", 0.1158, 0.3669, 0.6886], ["C", "8f", 0.2043, 0.0686, 0.5763], ["C", "8f", 0.2064, 0.4254, 0.6726], ["C", "8f", 0.2503, 0.2751, 0.6169], ["H", "8f", -0.0013, 0.116, 0.6591], ["H", "8f", 0.0697, 0.4895, 0.9738], ["H", "8f", 0.1797, 0.1769, 0.3956], ["H", "8f", 0.2383, 0.0474, 0.0327], ["H", "8f", 0.2421, 0.4105, 0.2035], ["O", "8f", 0.0174, 0.2591, 0.4361], ["O", "8f", 0.108, 0.3355, -0.0026], ["S", "8f", 0.0683, 0.4322, 0.2626]], "relaxed_in": "r²SCAN+rVV10", "starting_structure": "a measured one from the Crystallography Open Database"}, "values": {"filled_shells": {"C 2p": {"electrons_per_atom": 2.6, "centre_eV": -5.25, "lower_mark_eV": -9.5, "upper_mark_eV": -1.6}, "H 1s": {"electrons_per_atom": 0.6, "centre_eV": -6.39, "lower_mark_eV": -10.3, "upper_mark_eV": -3.6}, "O 2p": {"electrons_per_atom": 4.5, "centre_eV": -4.77, "lower_mark_eV": -8.9, "upper_mark_eV": -2.0}, "S 3p": {"electrons_per_atom": 3.8, "centre_eV": -3.23, "lower_mark_eV": -6.9, "upper_mark_eV": -0.4}}, "shares_within_0.3_eV_of_the_valence_band_top_percent": {"S 3p": 56, "C 2p": 41, "O 2p": 1, "the rest": 3}, "shares_within_0.3_eV_of_the_conduction_band_bottom_percent": {"C 2p": 78, "O 2p": 15, "S 3p": 1, "the rest": 5}, "shares_of_the_highest_filled_state_percent": {"S 3p": 54, "C 2p": 43, "the rest": 2}, "shares_of_the_lowest_empty_state_percent": {"C 2p": 77, "O 2p": 16, "S 3p": 1, "the rest": 6}}, "ground_state": {"method": "r²SCAN+rVV10", "program": "our DFT code", "energy_above_hull_meV_per_atom": 175, "magnetic_order": "none"}, "notes_on_the_results": {"notes": ["What a shell has below the lowest energy that is counted, as in the 2s bands of N, O and F, is left out, so its count can be short. That limit may run through a band here, so the marks and centres of H 1s may depend on it.", "The remaining notes are on the crystal's structure and ground state.", "Its volume ends 6% smaller than in the measured structure from which it began. The calculation leaves out thermal and zero-point expansion."]}, "run_times": {"this_property": ["Our DFT code, r²SCAN+rVV10 single point with density of states (60 atoms, 108 k-points, 576-point k-mesh for the density of states): 2.2 min on 16 vCPUs (AMD EPYC)."]}}